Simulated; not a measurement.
{"formula": "BaAg2CuV2O8", "space_group": "P-1", "property": "magnetic ground state among collinear orders", "method": {"name": "r²SCAN", "program": "dft", "known_error": "On insulators without a U in our tests, it told rightly whether a magnet has a net moment or is an antiferromagnet in 124 of 135, missed measured ordered moments by 0.4 μB on average, and gave an order to 9 of 22 that really have none. Its competing phases and elements may have used one too. Put on one zero, their energies agreed within 0.13 meV per atom in nine of ten, but about one magnetic run in fifty ended in another state."}, "notes": ["The moments are spins alone, and a site's is that within a sphere whose radius is about 0.4 of its atom's shortest bond.", "A label such as Cu1 counts that element's sites, in the structure's order.", "r²SCAN binds monovalent Cu in oxides too weakly against divalent Cu and the metal, by about 0.1 eV for each Cu atom in our test against measurement. So it makes Cu₂O unstable against CuO and Cu, though the real one is stable."], "caution": "Some of these results are doubtful; see the notes after them.", "values": {"magnetic_order": "antiferromagnetic", "kind_of_order_is_decided_in_this_method": true, "net_moment_μB_per_formula_unit": 0.0, "site_moments_μB": {"Cu1": [0.65, -0.65], "Cu2": [0.68, -0.68], "O1": [0.05, -0.05], "O4": [0.05, -0.05], "O5": [0.06, -0.06], "O7": [0.04, -0.04]}, "list_of_orders": [{"order": "the ground state's order (spins opposed in all of the Cu1–Cu1 pairs at 5.40 Å, all at 5.63 Å and all of the Cu1–Cu2 pairs at 7.12 Å)", "energy_meV_per_magnetic_atom": -1.4}, {"order": "spins opposed in all of the Cu1–Cu1 pairs at 5.40 Å, all at 5.63 Å and half of the Cu1–Cu2 pairs at 7.12 Å", "energy_meV_per_magnetic_atom": -1.4}, {"order": "spins opposed in all of the Cu1–Cu1 pairs at 5.40 Å, all at 5.63 Å and none of the Cu1–Cu2 pairs at 7.12 Å", "energy_meV_per_magnetic_atom": -1.4}, {"order": "parallel spins", "energy_meV_per_magnetic_atom": 0}]}, "structure": {"cell": {"a": 5.396, "b": 5.629, "c": 14.25, "alpha": 95.94, "beta": 90.85, "gamma": 117.09}, "sites": [["Ag", "2i", 0.2887, 0.5939, 0.0906], ["Ag", "2i", 0.3328, 0.6789, 0.5906], ["Ba", "2i", 0.0527, 0.0715, 0.7521], ["Cu", "1a", 0, 0, 0], ["Cu", "1b", 0, 0, 0.5], ["V", "2i", 0.3344, 0.6741, 0.3723], ["V", "2i", 0.3713, 0.7428, 0.875], ["O", "2i", 0.0746, 0.7512, 0.4153], ["O", "2i", 0.1831, 0.4551, 0.9242], ["O", "2i", 0.2586, 0.3542, 0.3902], ["O", "2i", 0.2811, 0.992, 0.9171], ["O", "2i", 0.2692, 0.1498, 0.1071], ["O", "2i", 0.2848, 0.6697, 0.7583], ["O", "2i", 0.3344, 0.0931, 0.5786], ["O", "2i", 0.3484, 0.7085, 0.2558]], "relaxed_in": "r²SCAN", "starting_structure": "a calculated one from the Materials Project"}, "ground_state": {"method": "r²SCAN", "program": "dft", "energy_above_hull_meV_per_atom": 13}, "notes_on_the_results": {"notes": ["By their coarse meshes of k-points, the list's energies can be several meV off.", "Spins are opposed in all of the Cu1–Cu1 pairs at 5.40 Å and in all of the Cu2–Cu2 pairs at 5.40 Å. The spins form alternating (1 −1 2) layers, 4.0 Å apart.", "This is the lowest state found from 14 collinear starts. The list's distances and energies, per Cu, are from rougher runs with fewer k-points, on the structure relaxed from parallel spins. With the full k-points, and relaxed only where that promised a gain, this state lies 1.4 meV per Cu below parallel spins. Relaxing this order promised next to no gain, so its structure is the one to which the parallel start relaxed. The list leaves out further states, from −1.4 up.", "Without a U, the gap in r²SCAN of a compound with moments on an open d shell can be several times too narrow."]}}